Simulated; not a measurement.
{"formula": "TbScO3", "space_group": "Pnma", "property": "relaxed structure and ground state", "method": {"name": "optB86b-vdW", "program": "VASP 6.6.1", "in_general": "The crystal is relaxed with density functional theory in VASP, a plane-wave PAW code, using optB86b-vdW, a nonlocal van der Waals functional, with spin. DFT starts from a learned potential's guess (PET-MAD or PET-OMat) where that lies near the starting structure, and from the starting structure too where the guess goes far. A few collinear magnetic orders are tried wherever a moment survives, and the relaxation keeps the starting symmetry unless such an order lowers it. All this is at 0 K, for perfectly ordered crystals, without zero-point energy, spin–orbit coupling or a Hubbard U. VASP gives the energies, forces and stresses, and our own optimiser moves the atoms and the cell, with the stress corrected for the finite cutoff.", "caveats": ["Holding 4f in the core can leave false steps in formation energy against La and Lu, which keep it in the valence. We haven't measured them in optB86b-vdW. A frozen 4f shell overstates the lanthanides' contraction. In our r²SCAN tests against measured cells, insulators' volumes were typically 2% too large with Pr or Nd and 1 to 2% too small with Dy to Tm, against 0.5% too large with Y, La or Lu.", "Tb's filled 4f level can really lie above the anions' bands, and narrow the gap greatly. Tb₂O₃'s measured optical gap is 3.8 eV (quoted by Gillen et al., arXiv:1208.0503), while in our test HSE06 gave 5.1 with that shell frozen.", "Our PAW files hold the 4f electrons of Tb in the core, as those of a trivalent ion, so its 4f moments and levels are left out unless a method treats that shell by name."]}, "notes": ["Tb is calculated as trivalent, with its 4f electrons held in the core, so their moment and levels are left out."], "values": {"volume_Å3_per_atom": 12.3, "density_g_per_cm3": 6.8, "formation_energy_eV_per_atom": -3.771, "band_gap_eV": 4.5, "least_direct_gap_eV": 4.5, "magnetic_order_without_4f_moments": "none"}, "structure": {"cell": {"a": 5.733, "b": 7.9, "c": 5.432}, "sites": [["Tb", "4c", 0.0639, 0.25, 0.4806], ["Sc", "4a", 0, 0, 0], ["O", "4c", 0.4472, 0.25, 0.6264], ["O", "8d", 0.194, 0.5657, 0.6909]], "relaxed_in": "optB86b-vdW", "starting_structure": "a measured one from the Crystallography Open Database", "before_relaxation": {"space_group": "Pnma", "cell": {"a": 5.729, "b": 7.917, "c": 5.465}, "sites": [["Tb", "4c", 0.0595, 0.25, 0.4836], ["Sc", "4a", 0, 0, 0], ["O", "4c", 0.4449, 0.25, 0.6202], ["O", "8d", 0.2007, 0.5564, 0.6918]]}}, "measured": ["Measured at an unlisted temperature: a = 5.729 Å, b = 7.917 Å and c = 5.465 Å (Liferovich and Mitchell, Journal of Solid State Chemistry 177, 2188, 2004; COD 1534045). The relaxed volume is 0.8% smaller. In the measured cell, the relaxed fractional coordinates put every atom within 0.09 Å of its measured place."], "notes_on_the_results": {"notes": ["Relaxed TbScO₃: space group Pnma, 20 atoms in the primitive cell, 12.30 Å³ per atom, 6.80 g/cm³", "Neighbours: Tb has 8 O at 2.24 to 2.84 Å [1 more O at 3.36 Å]. Sc has 6 O (2 at 2.08, 2 at 2.10 and 2 at 2.11 Å) [ScO₆ octahedron]. O1 has 2 Sc at 2.11 Å and 2 Tb at 2.24 and 2.34 Å. O2 has 2 Sc at 2.08 and 2.10 Å and 3 Tb (1 at 2.27, 1 at 2.55 and 1 at 2.84 Å). The shortest Tb–Sc distance is 3.19 Å, Tb–Tb 3.81 Å and Sc–Sc 3.95 Å.", "Formation energy: −3.771 eV per atom, from hcp Tb (space group P6_3/mmc), hcp Sc (space group P6_3/mmc) and O₂ molecules.", "Holding 4f in the core can leave false steps in formation energy against La and Lu, which keep it in the valence. We haven't measured them in optB86b-vdW. A frozen 4f shell overstates the lanthanides' contraction. In our r²SCAN tests against measured cells, insulators' volumes were typically 2% too large with Pr or Nd and 1 to 2% too small with Dy to Tm, against 0.5% too large with Y, La or Lu. Tb's filled 4f level can really lie above the anions' bands, and narrow the gap greatly. Tb₂O₃'s measured optical gap is 3.8 eV (quoted by Gillen et al., arXiv:1208.0503), while in our test HSE06 gave 5.1 with that shell frozen.", "Magnetism: no moments survive from a start with parallel spins. Tb's 4f moment is left out, since its 4f electrons are held in the core.", "Band gap (optB86b-vdW): 4.50 eV, direct, at Γ."]}, "run_times": {"this_calculation": ["VASP, optB86b-vdW single point, 2 runs (20 atoms): 70 s (24 k-points, spin-polarised, light settings) and 1.9 min (90 k-points) on 32 vCPUs.", "The learned potential PET-OMat, finite-difference Hessian to precondition DFT's relaxation (20 atoms): 13 s on 4 vCPUs (AMD EPYC).", "VASP, optB86b-vdW relaxation (20 atoms, 24 k-points, 3 steps): 3.5 min on 32 vCPUs (Intel Xeon).", "VASP, optB86b-vdW single point with band energies (20 atoms, 36 k-points, bands at 74 k-points): 3.9 min on 32 vCPUs (Intel Xeon).", "Together these used 5.6 vCPU-hours."]}}